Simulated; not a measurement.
{"material": "amorphous GeO₂ on InP", "family": "amorphous insulators on silicon, germanium and other cubic channels", "design": {"channel": "InP", "host": "Ge", "guest": null, "share": 0.2, "nitrogen": 0}, "what": "band alignment of amorphous GeO₂ and InP(001), as the mean of 10 stacks", "method": "A stack is periodic, with two abrupt interfaces on InP(001), and has no native oxide, interlayer, hydrogen or fixed charge. Both of the channel's faces end in In. The insulator has just enough extra anions to take the electrons of the faces' cut bonds. The insulator was melted and quenched between the faces by the learned potential PET-MAD, with every mass set to 25 u, under restraints that keep the channel whole, its back bonds free of anions, the anions apart and the film unpolarised. Then r²SCAN relaxed it for up to about eight steps at one k-point, with the channel's inner planes held, and lined up the two sides by the potentials at their atoms. The insulator's edges are medians over 6 cells of the glass alone, which PET-MAD quenched and r²SCAN relaxed. They are from PBE0 with 1/ε∞ of exact exchange, in one snapshot of PET-MAD's zero-point and 300 K vibrations. The channel's edges are HSE06's at r²SCAN's lattice, with the valence edge raised as spin–orbit coupling raises r²SCAN's. The code is our DFT code, but for the channel's lattice and spin–orbit shift and the glass's ε∞, which are VASP's. The optical permittivity is from r²SCAN in VASP.", "check_against_measurements": {"summary": "This method failed its check, against internal photoemission from one group on 12 channels and photoemission from seven groups on silicon. Between channels, a change in the insulator's conduction edge over the channel's valence edge was 0.68 eV off (root mean square), where 0.5 was allowed and predicting no change gives 0.70. A change of insulator was 0.69 eV off for electrons, against 0.64, and 0.87 for holes, against 0.92. Without silica, both were about twice as far off as predicting no change. Against internal photoemission, the conduction edges of insulators other than silica lay 0.5 eV too low on silicon, on average, and 0.5 eV too high on germanium. Barriers for holes were 0.7 eV too high on average, and Al₂O₃'s and HfO₂'s on silicon 0.9 to 2.3 eV too high. Nine of the alloy channels weren't compared, SiGe among them. The channel's gap, which the barrier for electrons subtracts, is unchecked, as are the density, the permittivity and the bonds.", "properties": {}}, "caveats": ["The potential feels no long-range field, and it sets where the ions near the interface end up, and so the interface's dipole. Melting eight pairs again in r²SCAN moved their mean barriers by up to 0.7 eV, and the standard errors leave that out.", "A stack has a gap if r²SCAN gives it over 0.3 eV at its one k-point. The others are averaged in, and the mean is unsound if they are the majority.", "By our own rule, a cell is partly crystallised if its cations' strongest Bragg peak is over half a perfect crystal's. Glassy ones have 0.15 to 0.4 of it, and some lie between.", "The hybrid's gaps of these glasses can miss those of real films by about 2 eV either way. Silica's is 9.9 eV against a measured 8.9 (Afanas'ev and Stesmans, 2000)."], "percent_of_stacks_with_a_gap": 70.0, "channel_gap_ev": 1.329, "values": {"electron_barrier_ev": 1.471, "hole_barrier_ev": 3.845, "insulator_gap_ev": 6.645, "density_g_cm3": 3.559, "optical_permittivity": 2.553}, "standard_errors_of_sampling": {"electron_barrier_ev": 0.202, "hole_barrier_ev": 0.225, "insulator_gap_ev": 0.203, "density_g_cm3": 0.016, "optical_permittivity": 0.013}, "standard_deviation_between_stacks_ev": 0.585, "with_the_glass_edges_from": {"r2scan": {"electron_barrier_ev": 0.402, "hole_barrier_ev": 1.746}, "hse06": {"electron_barrier_ev": 0.764, "hole_barrier_ev": 2.589}, "dielectric_dependent_pbe0_at_rest": {"electron_barrier_ev": 1.651, "hole_barrier_ev": 3.955}}, "partly_crystallised_but_counted_with_the_rest": {"stacks": "0 of 10", "cells_of_the_glass": "0 of 6"}, "definitions": "The barrier for holes is the channel's valence edge less the insulator's, and that for electrons is the insulator's conduction edge less the channel's. By our own rule, the glass's valence edge passes over one filled level for every 20 anions, which in oxides usually puts it 0.2 to 0.7 eV under the highest, and with nitrogen can put it further. Its conduction edge passes over up to as many empty levels that are spread over fewer than ten atoms.", "run_times": ["r²SCAN and HSE06 on the channel's crystal in our DFT code (8 atoms): 28 s on 16 vCPUs (AMD EPYC).", "melt, quench and vibrations of the glass with PET-MAD, 6 runs (114 atoms): 2,234 to 2,953 s each on 4 vCPUs (AMD EPYC).", "r²SCAN relaxation of the glass in our DFT code, 6 runs (114 atoms): 148 to 634 s each on 16 vCPUs (AMD EPYC, Intel Xeon).", "levels of the glass in our DFT code, once with HSE06 and twice with dielectric-dependent PBE0, 6 runs (114 atoms): 408 to 4,064 s each on 16 vCPUs (AMD EPYC, Intel Xeon).", "melt and quench of the insulator on the channel with PET-MAD, 10 runs (259 atoms): 1,018 to 1,522 s each on 16 vCPUs (AMD EPYC, Intel Xeon).", "r²SCAN relaxation of the stack in our DFT code, 10 runs (259 atoms): 224 to 1,243 s each on 16 vCPUs (AMD EPYC, Intel Xeon)."]}